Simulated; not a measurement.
{"formula": "MgMnCu4Al2", "space_group": "I4_1/amd", "property": "Bader charges", "method": {"name": "r²SCAN, with Bader's analysis of the density", "program": "our DFT code", "known_error": "In our tests on over 100 crystals, our DFT code's and VASP's mean charges of an element differed by 0.01 e in the median, and by about 0.3 e at most, in perchlorates, where our DFT code's match a calculation with all the electrons."}, "notes": ["Sites are numbered by element in the order of the structure's list, and are given only where an element's atoms differ by 0.05 e or more.", "A range is over the atoms of one site, which the magnetic order or its distortion makes unlike.", "A Bader charge is not an oxidation state: in a salt it's usually smaller, and in an alloy it also counts how the atoms share the space.", "Our own script averages the atoms' charges, and gives any maximum of the density on a bond between two like atoms of a non-metal or metalloid to those atoms.", "Electrons between the atoms, as in an electride, count as an atom's unless the density has a maximum there.", "The remaining notes are on the crystal's structure and ground state.", "A non-collinear magnetic order, of which none was calculated, may be lower.", "r²SCAN can give a metal moments that are too large, or that the real one lacks, and can choose the wrong order."], "caution": "The crystal's structure or ground state is in some doubt; see the notes after the results.", "structure": {"origin_choice": 2, "cell": {"a": 5.997, "c": 11.884}, "sites": [["Mg", "4a", 0, 0.75, 0.125], ["Mn", "4b", 0, 0.25, 0.375], ["Cu", "16f", 0.2592, 0, 0], ["Al", "8e", 0, 0.25, 0.1237]], "relaxed_in": "r²SCAN", "starting_structure": "a calculated one from the Open Quantum Materials Database"}, "values": {"mean_charges_e": {"Mg": 1.6, "Mn": 0.59, "Cu": -1.13, "Al": 1.17}, "charges_of_unlike_sites_e": {"Al": {"from": 1.15, "to": 1.2}}, "mean_basin_volumes_Å3": {"Mg": 5.2, "Mn": 11.7, "Cu": 17.6, "Al": 9.8}}, "ground_state": {"method": "r²SCAN", "program": "our DFT code", "energy_above_hull_meV_per_atom": 39, "magnetic_order": "antiferromagnetic"}, "notes_on_the_results": {"notes": ["The remaining notes are on the crystal's structure and ground state.", "In its magnetic order, a distortion strains the crystal by up to 0.9% and shifts atoms by up to 0.02 Å, which is averaged out in the structure that is given."]}, "run_times": {"this_property": ["Our DFT code, r²SCAN single point with Bader charges (32 atoms, 196 k-points, spin-polarised): 2.9 min on 16 vCPUs (Intel Xeon)."]}}